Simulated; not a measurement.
{"formula": "CsPdF3", "space_group": "Pm-3m", "property": "magnetic ordering temperature, exchange couplings and magnons", "method": {"name": "r²SCAN fit to collinear orders' energies, with a classical Monte Carlo", "program": "The DFT code and UppASD 6.0.2", "known_error": "On insulators in our tests, it came within a quarter of the measured ordering temperature for 8 of 17, and was mostly too high."}, "notes": ["The couplings are from the energies of collinear orders, with the relaxed crystal held. 14 runs were made, in cells of up to 20 atoms. The k-meshes have 30 to 64 points.", "The magnons are from linear spin-wave theory without anisotropy.", "The Curie–Weiss temperature is much rougher than an ordering temperature, and can have the wrong sign where couplings compete.", "A coupling's neighbours are the number of such pairs that an atom of its first site has, on average.", "With the same couplings, quantum spins S would have mean-field and Curie–Weiss temperatures (S + 1)/S times as large as these classical ones.", "The remaining notes are on the crystal's structure and ground state.", "r²SCAN can choose the wrong magnetic order, or give one to a crystal that really has none."], "caution": "The crystal's structure or ground state is in some doubt; see the notes after the results.", "structure": {"cell": {"a": 4.37}, "sites": [["Cs", "1a", 0, 0, 0], ["Pd", "1b", 0.5, 0.5, 0.5], ["F", "3c", 0, 0.5, 0.5]], "relaxed_in": "r²SCAN", "starting_structure": "a calculated one from the Open Quantum Materials Database"}, "values": {"neel_temperature_K": 838, "mean_field_temperature_K": 1250, "curie_weiss_temperature_K": -1560, "model_keeps_the_order": true, "magnon_bandwidth_meV": 350, "fastest_magnon_speed_km_per_s": 120, "mean_spins_with_what_they_induce_μB": {"Pd": 1.9}, "chief_couplings": [{"pair": "Pd–Pd", "distance_Å": 4.37, "neighbours": 6, "spins": "opposed", "J_meV": -60.5}, {"pair": "Pd–Pd", "distance_Å": 6.18, "neighbours": 12, "spins": "parallel", "J_meV": -1.5}, {"pair": "Pd–Pd", "distance_Å": 8.74, "neighbours": 6, "spins": "parallel", "J_meV": -3.6}]}, "ground_state": {"method": "r²SCAN", "program": "dft", "energy_above_hull_meV_per_atom": 0, "magnetic_order": "antiferromagnetic"}, "notes_on_the_results": {"notes": ["They are fitted to E = −Σ J e·e over pairs of unit vectors, so a positive J favours parallel spins. There are 4 couplings, out to 8.7 Å, which take in those of longer bonds. Of the couplings, 1 is too small to tell from none, and taken as none. The fit misses the energies by 1.7 meV per spin, where those energies span 360 meV per spin.", "All of one atom's couplings add up to: Pd +323 meV. In such a sum each counts as positive where it favours this order. In the model, parallel spins lie 363 meV per spin above this order, with the structure held.", "In the model this order is stable against every small turn, so no spiral, canting or other order lies lower.", "The remaining notes are on the crystal's structure and ground state.", "Without a U, the gap in r²SCAN of a compound with moments on an open d shell can be several times too narrow."]}, "run_times": {"this_property": ["r²SCAN single point, 18 runs (spin-polarised): from 8 s (10 atoms, 4×4×4 k-mesh) to 21 s (20 atoms, 36 k-points) on 4 vCPUs (Intel Xeon), summing to 3.9 min.", "UppASD, classical Heisenberg Monte Carlo temperature scan with the model's ground state and spin waves (2 spins and 24 couplings per cell, supercells of some thousands of spins): 16 s on 16 vCPUs (Intel Xeon).", "Together these used 20 vCPU-minutes."]}}